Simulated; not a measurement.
{"property": "adsorption energy", "adsorbate": "Ir(EtCp)(cod)", "adsorbate_name": "(1,5-cyclooctadiene)(ethylcyclopentadienyl)iridium", "adsorbate_formula": "C15H21Ir", "surface": "bare Ir(111)", "series": ["Adsorption of compounds of Ir on bare Ir(111), changing the ligands"], "definition": "The energy of the slab with one adsorbate, less those of the relaxed clean slab and the free adsorbate, so that a negative one means binding. It has no zero-point, thermal or spin–orbit term.", "method": "Plane-wave PAW DFT, with a dipole correction and Gaussian smearing of 0.2 eV, extrapolated to none. r²SCAN+rVV10 relaxed the slabs at a cutoff of 570 eV with a shifted 2×2 mesh, and their energies are single points with a shifted 3×3 mesh. rev-vdW-DF2 and vdW-DF2 each relaxed the lowest structure and its references again, with no search of its own (so a looser form may be lower in it) and with the slab scaled to its own lattice, at 510 eV (570 for vdW-DF2). The free adsorbate is in a box, at Γ with 0.01 eV of smearing, relaxed from a conformer that the learned potential OrbMol chose. The DFT code's cutoffs are the middle of a smooth edge, and its single points have its search for lower electronic states. The slab's runs have no spin.", "slab": "The slab was cut from the bulk crystal, with 4 atomic layers. The lowest 2 are held at the bulk's places. Its pattern was then repeated in a wider cell. Its cell has 100 Ir, and one adsorbate on one side, which is 0.63 per nm².", "search": "The learned potential PET-MAD with D3 and another learned potential proposed poses from 240 starts and 48 further moves. DFT took a few steps in 14 trials, and went on to relax 5. The search was for the whole molecule, and didn't look for its reactions, whose products may lie much lower. A further search with PET-MAD, from 80 more starts, let the molecule's ligands slip on its metal, and DFT's trials include its best whole poses. Starts were put in contact, so a barrier may lie between the gas and a structure here.", "known_errors": "Against 16 measured energies of NH₃ and small organic molecules on Cu, Ag, Au and Pt, r²SCAN+rVV10 failed our check. It missed them by 0.22 eV on average (31% of their mean), always binding too strongly, and changes between like cases by 0.22 eV (42%). The other methods' errors in the energies were 11% in rev-vdW-DF2, 34% in vdW-DF2 and 55% in RPBE (4 cases). None of those adsorbates had Ir. Against the RPA on its own structures, on Cu, Ru, Mo and TiN, r²SCAN+rVV10 bound molecules more strongly by 0.42 eV on average (44%, in 38 cases), and atoms and radicals by 0.45 eV (12%, in 17). rev-vdW-DF2 did so by 21% and 13%. In 70 random cases, two searches that were at least as thorough as this one differed by over 0.05 eV in five (by up to 1.2 eV, or about 50%), and in a sixth only one of them found a minimum with the molecule whole. So a lower structure is missed in a few per cent or more. In 25 cases, 1.3 to 2 times the area moved the energy by 0.02 eV on average (1%), and 0.19 at most. On ten metallic faces two more held layers moved CO's and O's energies by 0.06 eV on average (2%), and by 0.13 at most. ", "notes": ["A ligand has slipped or loosened, so that 5 of the molecule's 9 Ir–C bonds are still near a normal length."], "doubts": ["Some of these results are doubtful; see the notes after them."], "adsorption_energy_eV": {"r²SCAN+rVV10": -1.78, "rev-vdW-DF2": -1.42}, "in_r²SCAN+rVV10": {"geometry": {"about": "A bond here is a distance within 0.4 Å of the sum of two covalent radii, or 0.3 Å with H.", "binding": "Its Ir is bonded to 3 Ir of the surface; 1 of its C is bonded to 1 Ir of the surface. Within the adsorbate 4 Ir–C bonds opened.", "bonds_to_the_surface": {"adsorbate Ir (which had bonds to 9 C) to surface Ir": {"ang": [2.63, 2.64, 2.89], "bond_index_ICOBI": [0.39, 0.36, 0.22]}, "adsorbate C (which had bonds to 2 C, 1 H and 1 Ir) to surface Ir": {"ang": [2.14], "bond_index_ICOBI": [0.6]}}, "height_of_its_lowest_C_over_the_outermost_Ir_ang": 2.23, "its_most_changed_bonds_free_and_adsorbed_ang": {"Ir–C": [[2.281, 3.788], [2.305, 3.4], [2.209, 3.204], [2.101, 2.79]], "C–C": [[1.438, 1.373], [1.439, 1.487], [1.437, 1.402], [1.438, 1.405]], "C–H": [[1.089, 1.124], [1.078, 1.112], [1.092, 1.121], [1.093, 1.105]]}, "largest_move_in_the_slab_but_for_H_ang": {"Ir": 0.24}, "shortest_distance_to_its_periodic_images_ang": 6.3}, "parts_of_the_energy_eV": {"straining_the_slab": 0.36, "straining_the_adsorbate": 5.05, "between_its_periodic_images_without_the_slab": -0.01, "joining_the_two_in_those_shapes": -7.18}, "rVV10's_term_within_the_whole_eV": -1.33, "bader_charges_e": {"net_on_the_adsorbate's_atoms": 0.3, "at_its_closest_bonds_before_and_after": {"adsorbate C (which had bonds to 2 C, 1 H and 1 Ir)": [-0.08, -0.1], "adsorbate Ir (which had bonds to 9 C)": [0.59, 0.45], "surface Ir": [-0.07, -0.11]}}, "dipole_of_the_free_adsorbate_debye": 1.11, "work_function_clean_and_covered_eV": [5.62, 4.17], "d_band_centre_of_the_clean_site_from_the_fermi_level_eV": {"Ir": -2.31}, "other_relaxed_structures": [{"binding": "Its H is near enough to the surface's Ir for a long or partial bond.", "closest_bonds": ["adsorbate H (which had bonds to 1 C) to surface Ir, 2.08 Å"], "energy_from_the_same_zero_eV": -1.59}, {"binding": "1 of its C is bonded to 1 Ir of the surface. Within the adsorbate 1 Ir–H bond formed.", "closest_bonds": ["adsorbate C (which had bonds to 2 C, 1 H and 1 Ir) to surface Ir, 2.16 Å"], "energy_from_the_same_zero_eV": -1.57}], "structure": {"about": "In Å, from the slab's nearest atom, with z along the outward normal.", "cell_ang": [[13.555, 0.0, 0.0], [-6.777, 11.739, 0.0], [0.0, 0.0, 31.0]], "adsorbate": ["Ir -0.04 2.66 2.27", "C -1.66 1.22 3.28", "C -1.84 1.05 4.66", "C -3.05 1.44 5.43", "C -4.22 1.91 4.57", "C -0.71 0.33 5.17", "C 0.17 0.08 4.15", "C -0.37 0.63 2.93", "H -2.46 1.43 2.59", "H -3.35 0.58 6.05", "H -2.77 2.22 6.16", "H -3.95 2.78 3.97", "H -5.07 2.19 5.19", "H -4.54 1.12 3.89", "H -0.58 0.05 6.21", "H 1.12 -0.43 4.22", "H -0.32 -0.05 2.05", "C 2.09 4.88 3.03", "C 0.96 5.90 2.96", "C -0.30 5.44 2.24", "C -1.08 4.37 2.92", "C -1.19 4.42 4.44", "C 0.07 3.90 5.15", "C 0.87 2.98 4.26", "C 1.75 3.43 3.26", "H 2.68 4.93 2.08", "H 2.82 5.19 3.79", "H 0.68 6.23 3.96", "H 1.35 6.80 2.45", "H -0.96 6.34 2.12", "H -2.08 4.29 2.47", "H -2.05 3.82 4.73", "H -1.41 5.46 4.74", "H -0.23 3.34 6.04", "H 0.70 4.72 5.50", "H 1.09 2.01 4.68", "H 2.55 2.76 2.97"], "nearest_atoms_of_the_slab": ["Ir 0.00 0.00 0.00", "Ir 2.74 4.73 0.00", "Ir 0.00 4.73 0.24", "Ir -1.36 7.08 0.00", "Ir 1.37 7.09 -0.02", "Ir -2.74 4.71 -0.01", "Ir -1.38 2.37 0.03", "Ir 1.37 2.38 0.05", "Ir -2.73 0.02 -0.01", "Ir -4.07 2.37 0.00", "Ir -1.36 -2.33 0.00", "Ir 4.08 7.08 0.00", "Ir 4.08 2.37 0.00", "Ir 5.43 4.72 0.00", "Ir 1.36 -2.33 0.00", "Ir 2.72 0.02 0.00", "Ir -4.07 7.07 0.00", "Ir 2.71 9.42 0.00", "Ir 0.00 9.42 0.00"]}}, "as_the_other_functionals_relaxed_it": {"rev-vdW-DF2": {"lattice_longer_by_percent": 0.6, "bond_from_its_Ir_to_Ir_ang": 2.64}, "vdW-DF2": {"lattice_longer_by_percent": 4.0, "binding": "Its Ir is bonded to 3 Ir of the surface; 1 of its C is bonded to 1 Ir of the surface. Within the adsorbate 5 Ir–C bonds opened.", "bond_from_its_Ir_to_Ir_ang": 2.71}}, "orbital_levels_from_the_vacuum_eV": {"about": "An empty level within 1.2 eV of the vacuum is left out.", "r²SCAN+rVV10": {"free_adsorbate": {"highest_filled": -4.76}}}, "notes_on_the_results": {"doubts": ["It counts as whole, but has 4 Ir–C bonds stretched by over 18%, and so has gone part of the way to a reaction."]}, "runs_below": "They are those on the slab with its adsorbate, and any that ran out of memory. The references' had like inputs, and are left out with their warnings. The first steps were stopped after six on purpose, which the DFT code can call a failure.", "run_times": ["relaxations with a learned potential, and not DFT (137 atoms): 41 s on one shared H100.", "search for poses with the learned potential PET-MAD-S 1.6.0 and D3, 2 runs (137 atoms): 1,646 to 1,944 s each on 16 vCPUs (AMD EPYC).", "run in the DFT code that needed more memory, 12 runs: 176 to 331 s each on 8 vCPUs (AMD EPYC, Intel Xeon).", "r²SCAN+rVV10 first steps from several poses in the DFT code, 4 runs (137 atoms): 938 to 1,820 s each on 16 vCPUs (AMD EPYC).", "r²SCAN+rVV10 relaxation, 6 runs (137 atoms): 662 to 1,367 s each on 16 vCPUs (AMD EPYC, Intel Xeon).", "r²SCAN+rVV10 single point, 3 runs (137 atoms): 302 to 1,223 s each on 32 vCPUs (AMD EPYC, Intel Xeon).", "rev-vdW-DF2 relaxation, 2 runs (137 atoms): 2,399 to 6,039 s each on 8 vCPUs (Intel Xeon).", "rev-vdW-DF2 single point (137 atoms): 67 s on 32 vCPUs (AMD EPYC).", "vdW-DF2 relaxation (137 atoms): 1,883 s on 16 vCPUs (AMD EPYC).", "vdW-DF2 single point (137 atoms): 115 s on 32 vCPUs (AMD EPYC)."]}